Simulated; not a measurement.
{"formula": "Mg6Ni16Si7", "space_group": "Fm-3m", "property": "shifts of the vibrations at Γ with pressure", "method": {"name": "harmonic modes at Γ, from force constants by perturbation theory in r²SCAN, in cells with 2% less and more volume, with the shape and atoms relaxed", "program": "The DFT code, with our own scripts for the modes and their slopes", "known_error": "In our only test on a metal, Sb, the slope was nearly twice the measured one, while in 14 insulators without moments, half of 62 measured slopes, all under 10 cm⁻¹ per GPa, were met within 0.4."}, "notes": ["A Grüneisen parameter is −d ln ν/d ln V, and a slope is that times the frequency over the bulk modulus, both at zero pressure and 0 K.", "In our tests, two codes' Grüneisen parameters differed by up to 0.15 for lines above 170 cm⁻¹, and mostly by up to 0.4 for those from 90 to 150, and none under 90 was compared. For a line near 90 cm⁻¹ that pressure softens fast, they were −5.9 and −4.4.", "In our tests on 20 non-magnetic metals in r²SCAN, 1.5 times the k-points along each axis changed the highest line's Grüneisen parameter by 3% or less in 18, and by 10 and 14% in the other two.", "The k-points can move a metal's low modes far: in our tests a denser mesh raised one by half in one metal, and made a large imaginary one real in another."], "caution": "Some of these results are doubtful; see the notes after them.", "structure": {"cell": {"a": 11.206}, "sites": [["Mg", "24e", 0.2951, 0, 0], ["Ni", "32f", 0.118, 0.118, 0.118], ["Ni", "32f", 0.3314, 0.3314, 0.3314], ["Si", "4a", 0, 0, 0], ["Si", "24d", 0, 0.25, 0.25]], "relaxed_in": "r²SCAN", "starting_structure": "a calculated one from the Materials Project"}, "values": {"highest_mode_slope_cm-1_per_GPa": 4.9, "highest_mode_gruneisen_parameter": 1.87, "least_gruneisen_parameter_of_modes_from_50_cm-1": 0.9, "modes": [{"frequency_cm-1": 136, "symmetry": "T2g", "allowed_in": "Raman", "gruneisen_parameter": 0.9, "slope_cm-1_per_GPa": 0.7, "kinetic_energy_and_motion": "Ni 95%"}, {"frequency_cm-1": 137, "symmetry": "Eg", "allowed_in": "Raman", "gruneisen_parameter": 2.3, "slope_cm-1_per_GPa": 1.9, "kinetic_energy_and_motion": "Ni 68%, Mg 32%"}, {"frequency_cm-1": 141, "symmetry": "T2u", "allowed_in": "neither Raman nor infrared", "gruneisen_parameter": 1.5, "slope_cm-1_per_GPa": 1.3, "kinetic_energy_and_motion": "Ni 82%, Si 17%"}, {"frequency_cm-1": 146, "symmetry": "T1g", "allowed_in": "neither Raman nor infrared", "gruneisen_parameter": 1.9, "slope_cm-1_per_GPa": 1.7, "kinetic_energy_and_motion": "Ni 99%"}, {"frequency_cm-1": 151, "symmetry": "Eu", "allowed_in": "neither Raman nor infrared", "gruneisen_parameter": 1.7, "slope_cm-1_per_GPa": 1.6, "kinetic_energy_and_motion": "Ni 92%"}, {"frequency_cm-1": 155, "symmetry": "T1u", "allowed_in": "infrared", "gruneisen_parameter": 1.0, "slope_cm-1_per_GPa": 1.0, "kinetic_energy_and_motion": "Ni 85%"}, {"frequency_cm-1": 176, "symmetry": "T2g", "allowed_in": "Raman", "gruneisen_parameter": 1.98, "slope_cm-1_per_GPa": 2.1, "kinetic_energy_and_motion": "Ni 100%"}, {"frequency_cm-1": 177, "symmetry": "T1u", "allowed_in": "infrared", "gruneisen_parameter": 1.65, "slope_cm-1_per_GPa": 1.8, "kinetic_energy_and_motion": "Ni 81%, Mg 16%"}, {"frequency_cm-1": 181, "symmetry": "Eu", "allowed_in": "neither Raman nor infrared", "gruneisen_parameter": 1.35, "slope_cm-1_per_GPa": 1.5, "kinetic_energy_and_motion": "Ni 87%"}, {"frequency_cm-1": 188, "symmetry": "A2u", "allowed_in": "neither Raman nor infrared", "gruneisen_parameter": 1.38, "slope_cm-1_per_GPa": 1.6, "kinetic_energy_and_motion": "Ni 100%"}, {"frequency_cm-1": 202, "symmetry": "T2g", "allowed_in": "Raman", "gruneisen_parameter": 2.0, "slope_cm-1_per_GPa": 2.5, "kinetic_energy_and_motion": "Ni 99%"}, {"frequency_cm-1": 204, "symmetry": "T1u", "allowed_in": "infrared", "gruneisen_parameter": 1.14, "slope_cm-1_per_GPa": 1.4, "kinetic_energy_and_motion": "Ni 62%, Si 25%"}, {"frequency_cm-1": 207, "symmetry": "T2u", "allowed_in": "neither Raman nor infrared", "gruneisen_parameter": 1.06, "slope_cm-1_per_GPa": 1.3, "kinetic_energy_and_motion": "Ni 55%, Si 42%"}, {"frequency_cm-1": 213, "symmetry": "A1g", "allowed_in": "Raman", "gruneisen_parameter": 1.19, "slope_cm-1_per_GPa": 1.5, "kinetic_energy_and_motion": "Ni 78%, Mg 22%"}, {"frequency_cm-1": 216, "symmetry": "Eg", "allowed_in": "Raman", "gruneisen_parameter": 1.44, "slope_cm-1_per_GPa": 1.9, "kinetic_energy_and_motion": "Mg 63%, Ni 37%"}, {"frequency_cm-1": 218, "symmetry": "T1g", "allowed_in": "neither Raman nor infrared", "gruneisen_parameter": 1.94, "slope_cm-1_per_GPa": 2.6, "kinetic_energy_and_motion": "Ni 80%, Mg 20%"}, {"frequency_cm-1": 227, "symmetry": "T2u", "allowed_in": "neither Raman nor infrared", "gruneisen_parameter": 2.37, "slope_cm-1_per_GPa": 3.3, "kinetic_energy_and_motion": "Mg 39%, Si 33%, Ni 27%; stretches Ni–Si"}, {"frequency_cm-1": 228, "symmetry": "T1u", "allowed_in": "infrared", "gruneisen_parameter": 1.41, "slope_cm-1_per_GPa": 2.0, "kinetic_energy_and_motion": "Mg 60%, Ni 31%"}, {"frequency_cm-1": 237, "symmetry": "T1u", "allowed_in": "infrared", "gruneisen_parameter": 2.15, "slope_cm-1_per_GPa": 3.1, "kinetic_energy_and_motion": "Mg 42%, Si 42%, Ni 16%; stretches Ni–Si"}, {"frequency_cm-1": 238, "symmetry": "A1g", "allowed_in": "Raman", "gruneisen_parameter": 1.86, "slope_cm-1_per_GPa": 2.7, "kinetic_energy_and_motion": "Mg 72%, Ni 28%"}, {"frequency_cm-1": 241, "symmetry": "A2u", "allowed_in": "neither Raman nor infrared", "gruneisen_parameter": 1.83, "slope_cm-1_per_GPa": 2.7, "kinetic_energy_and_motion": "Ni 99%"}, {"frequency_cm-1": 265, "symmetry": "Eg", "allowed_in": "Raman", "gruneisen_parameter": 1.79, "slope_cm-1_per_GPa": 2.9, "kinetic_energy_and_motion": "Ni 94%"}, {"frequency_cm-1": 267, "symmetry": "T2g", "allowed_in": "Raman", "gruneisen_parameter": 2.01, "slope_cm-1_per_GPa": 3.2, "kinetic_energy_and_motion": "Ni 91%"}, {"frequency_cm-1": 272, "symmetry": "A1g", "allowed_in": "Raman", "gruneisen_parameter": 1.92, "slope_cm-1_per_GPa": 3.2, "kinetic_energy_and_motion": "Ni 94%"}, {"frequency_cm-1": 276, "symmetry": "T1g", "allowed_in": "neither Raman nor infrared", "gruneisen_parameter": 1.86, "slope_cm-1_per_GPa": 3.1, "kinetic_energy_and_motion": "Mg 79%, Ni 21%"}, {"frequency_cm-1": 279, "symmetry": "T2u", "allowed_in": "neither Raman nor infrared", "gruneisen_parameter": 2.0, "slope_cm-1_per_GPa": 3.4, "kinetic_energy_and_motion": "Si 52%, Mg 37%; stretches Ni–Si"}, {"frequency_cm-1": 292, "symmetry": "T2g", "allowed_in": "Raman", "gruneisen_parameter": 1.99, "slope_cm-1_per_GPa": 3.5, "kinetic_energy_and_motion": "Mg 85%"}, {"frequency_cm-1": 297, "symmetry": "T1u", "allowed_in": "infrared", "gruneisen_parameter": 1.91, "slope_cm-1_per_GPa": 3.5, "kinetic_energy_and_motion": "Si 65%, Mg 27%; stretches Ni–Si"}, {"frequency_cm-1": 344, "symmetry": "T1u", "allowed_in": "infrared", "gruneisen_parameter": 1.73, "slope_cm-1_per_GPa": 3.6, "kinetic_energy_and_motion": "Si 70%, Mg 26%"}, {"frequency_cm-1": 355, "symmetry": "T2u", "allowed_in": "neither Raman nor infrared", "gruneisen_parameter": 1.96, "slope_cm-1_per_GPa": 4.2, "kinetic_energy_and_motion": "Si 57%, Ni 24%, Mg 20%; stretches Ni–Si"}, {"frequency_cm-1": 393, "symmetry": "T1u", "allowed_in": "infrared", "gruneisen_parameter": 1.95, "slope_cm-1_per_GPa": 4.6, "kinetic_energy_and_motion": "Si 76%, Ni 24%; stretches Ni–Si"}, {"frequency_cm-1": 425, "symmetry": "A2u", "allowed_in": "neither Raman nor infrared", "gruneisen_parameter": 1.77, "slope_cm-1_per_GPa": 4.6, "kinetic_energy_and_motion": "Si 99%; stretches Ni–Si"}, {"frequency_cm-1": 434, "symmetry": "Eu", "allowed_in": "neither Raman nor infrared", "gruneisen_parameter": 1.94, "slope_cm-1_per_GPa": 5.1, "kinetic_energy_and_motion": "Si 78%, Ni 22%; stretches Ni–Si"}, {"frequency_cm-1": 435, "symmetry": "T1u", "allowed_in": "infrared", "gruneisen_parameter": 1.87, "slope_cm-1_per_GPa": 4.9, "kinetic_energy_and_motion": "Si 84%, Ni 16%; stretches Ni–Si"}], "bulk_modulus_GPa": 165}, "ground_state": {"method": "r²SCAN", "program": "dft", "energy_above_hull_meV_per_atom": 0, "magnetic_order": "none"}, "notes_on_the_results": {"notes": ["If it's really a metal, free electrons largely hide the infrared lines.", "A separate calculation of its harmonic spectrum, by frozen waves, found no imaginary mode at its own wavevectors."]}, "run_times": {"this_property": ["r²SCAN relaxation in a fixed cell, 3 runs (29 atoms, 7×7×7 k-mesh): from 20 s (3 steps) to 32 s (4 steps) on 16 vCPUs (AMD EPYC), summing to 77 s.", "r²SCAN DFPT Γ-point phonons with their ground state, 3 runs (29 atoms, 7×7×7 k-mesh): 2.7 to 3.7 h each on 16 vCPUs (AMD EPYC), summing to 10 h.", "Together these used 160 vCPU-hours."]}}